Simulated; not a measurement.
{"formula": "YRhAs", "space_group": "P2_1/m", "property": "relaxed structure and formation energy", "method": {"name": "r²SCAN", "program": "dft", "known_error": "On compounds other than oxides and halides in our tests, it missed measured formation enthalpies by 0.06 eV per atom and volumes by 1.6% on average. Its competing phases and elements may have used any of our builds. Put on one zero, their energies agreed within 0.13 meV per atom in nine of ten, but about one magnetic run in fifty ended in another state."}, "notes": ["A learned potential took the relaxation's first steps, and DFT finished it. No distortion of lower symmetry was looked for, except any that an order of spins or orbitals brings, so the crystal may be unstable against one.", "The hull is built from a list of measured and predicted phases of these elements, in the same method. Most of those were relaxed by a learned potential and then loosely by DFT, which in a few left the potential's cell as it was.", "In our tests the cohesive energies of 22 transition metals missed by 0.4 eV per atom on average, and a compound carries its elements' errors in proportion.", "The states at the Fermi level are averaged over about 0.1 eV.", "A label such as Y1 counts that element's sites, in the structure's order.", "The formation energy is relative to hcp Y (ferromagnetic in r²SCAN, unlike the real metal; the moments lower that metal by about 40 meV per Y atom), fcc Rh and black As (not its usual form)."], "values": {"formation_energy_eV_per_atom": -1.225, "energy_above_hull_meV_per_atom": 47, "cohesive_energy_eV_per_atom": 5.37, "band_gap_eV": 0.0, "states_at_fermi_level_per_eV_per_atom": 0.59, "unenhanced_sommerfeld_coefficient_mJ_per_K2_per_mol_of_atoms": 1.38, "density_g_per_cm3": 8.01, "volume_Å3_per_atom": 18.44, "magnetic_order": "none", "dimensions_of_bonding": 3, "is_polar": false, "nearest_neighbours_Å": {"Rh–As": 2.5, "Y–As": 2.85}, "neighbours": {"Y1": "5 As (1 at 2.85 and 4 at 2.92 Å), 7 Rh at 3.06 to 3.22 Å and 3 Y (1 at 3.57, 1 at 3.61 and 1 at 3.66 Å) [1 more As at 3.76 Å]", "Y2": "5 As (2 at 2.89, 1 at 2.93 and 2 at 2.94 Å), 5 Rh (2 at 3.11, 2 at 3.12 and 1 at 3.20 Å) and 5 Y at 3.56 to 3.68 Å", "Y3": "5 As (2 at 2.90, 2 at 2.91 and 1 at 2.97 Å), 6 Rh at 3.05 to 3.41 Å and 4 Y (2 at 3.52, 1 at 3.66 and 1 at 3.68 Å) [1 more As at 3.91 Å]", "Rh1": "4 As (2 at 2.50, 1 at 2.62 and 1 at 2.66 Å), 6 Y at 3.06 to 3.20 Å and 2 Rh at 3.15 Å [RhAs₄ tetrahedron, angles 100 to 119°]", "Rh2": "4 As (1 at 2.61, 2 at 2.67 and 1 at 2.78 Å), 1 Rh at 2.85 Å and 7 Y at 3.12 to 3.41 Å [RhAs₄ tetrahedron, angles 97 to 117°]", "Rh3": "4 As (2 at 2.52, 1 at 2.62 and 1 at 2.65 Å), 3 Rh (1 at 2.85 and 2 at 2.94 Å) and 5 Y (1 at 3.05, 2 at 3.13 and 2 at 3.18 Å) [RhAs₄ tetrahedron, angles 98 to 116°]", "As1": "5 Rh (2 at 2.52, 1 at 2.62 and 2 at 2.67 Å) and 4 Y (1 at 2.85, 2 at 2.90 and 1 at 2.97 Å)", "As2": "3 Rh (1 at 2.61, 1 at 2.62 and 1 at 2.65 Å) and 6 Y (2 at 2.89, 2 at 2.91 and 2 at 2.92 Å) [AsRh₃Y₆ tricapped trigonal prism]", "As3": "4 Rh (2 at 2.50, 1 at 2.66 and 1 at 2.78 Å) and 5 Y (2 at 2.92, 1 at 2.93 and 2 at 2.94 Å)"}, "lowest_mixture_of_other_formulas": [{"formula": "Y3Rh7As4", "space_group": "C2/m", "share_of_atoms": 0.518, "formation_energy_eV_per_atom": -0.99, "structure_is_from": "Alexandria"}, {"formula": "YAs", "space_group": "Fm-3m", "share_of_atoms": 0.37, "formation_energy_eV_per_atom": -1.816, "structure_is_from": "the Materials Project"}, {"formula": "YRh2", "space_group": "Fd-3m", "share_of_atoms": 0.111, "formation_energy_eV_per_atom": -0.774, "structure_is_from": "the Materials Project"}], "energy_above_that_mixture_meV_per_atom": 47}, "structure": {"cell": {"a": 6.886, "b": 4.022, "c": 11.987, "beta": 91.06}, "sites": [["Y", "2e", 0.0271, 0.25, 0.2065], ["Y", "2e", 0.5274, 0.25, 0.1219], ["Y", "2e", 0.6568, 0.25, 0.4215], ["Rh", "2e", 0.1574, 0.25, 0.9559], ["Rh", "2e", 0.6391, 0.25, 0.7059], ["Rh", "2e", 0.9959, 0.25, 0.5892], ["As", "2e", 0.2251, 0.25, 0.417], ["As", "2e", 0.2687, 0.25, 0.7479], ["As", "2e", 0.7737, 0.25, 0.9256]], "relaxed_in": "r²SCAN", "before_relaxation": {"source": "a calculated one from the Alexandria database", "space_group": "P2_1/m", "cell": {"a": 6.932, "b": 4.039, "c": 12.042, "beta": 90.92}, "sites": [["Y", "2e", 0.0268, 0.25, 0.2071], ["Y", "2e", 0.5286, 0.25, 0.1217], ["Y", "2e", 0.6573, 0.25, 0.4212], ["Rh", "2e", 0.153, 0.25, 0.9577], ["Rh", "2e", 0.6394, 0.25, 0.7064], ["Rh", "2e", 0.9973, 0.25, 0.5898], ["As", "2e", 0.2273, 0.25, 0.4165], ["As", "2e", 0.2685, 0.25, 0.7485], ["As", "2e", 0.7711, 0.25, 0.9243]]}}, "notes_on_the_results": {"notes": ["Through its 5 As, Y1 shares edges with 5 Y and 7 Rh, and corners with 11 Y (Y–As–Y 119 to 138°) and 5 Rh. Through its 5 As, Y2 shares edges with 7 Y and 5 Rh, and corners with 8 Y (Y–As–Y 135 to 140°) and 8 Rh. Through its 5 As, Y3 shares edges with 6 Y and 6 Rh, and corners with 7 Y (Y–As–Y 119 to 140°) and 9 Rh. Through its 4 As, Rh1 shares edges with 6 Y and 2 Rh, and corners with 9 Y and 7 Rh (Rh–As–Rh 107 to 127°). Through its 4 As, Rh2 shares edges with 7 Y and 1 Rh, and corners with 5 Y and 11 Rh (Rh–As–Rh 98 to 143°). Through its 4 As, Rh3 shares edges with 5 Y and 3 Rh, and corners with 8 Y and 8 Rh (Rh–As–Rh 106 to 143°).", "Another structure of this formula, one built by analogy with a form of CeRhAs, in space group Pnma, lies 5 meV per atom below the crystal. That structure has a formation energy of −1.230 eV per atom and 18.4 Å³ per atom, and is listed with 12 atoms in its primitive cell. On its own mesh of k-points, that structure's gap is zero in r²SCAN.", "No lower state came from starting with parallel or opposed spins."]}, "run_times": {"relaxation_and_ground_state": ["The learned potential PET-MAD, first guess at the structure, which DFT may not use (18 atoms): 14 s on 4 vCPUs (AMD EPYC).", "r²SCAN single point (18 atoms, 30 k-points, spin-polarised): 42 s on 4 vCPUs (Intel Xeon).", "r²SCAN single point, 11 runs (18 atoms): from 15 s (100 k-points, light settings) to 33 s (100 k-points, spin-polarised, light settings) on 16 vCPUs (Intel Xeon), summing to 4.2 min.", "r²SCAN relaxation (18 atoms, 120 k-points, 8 steps): 35 s on 16 vCPUs (Intel Xeon).", "r²SCAN single point with band energies (18 atoms, 144 k-points, bands at 207 k-points): 48 s on 16 vCPUs (Intel Xeon).", "Together these used 93 vCPU-minutes."]}}